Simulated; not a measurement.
{"material": "amorphous Sb₅₉Te₄₁", "family": "infrared chalcogenide glasses", "design": {"base": "Te", "second": "Sb", "second_percent": 59, "third": null, "third_percent": 0, "fourth": null, "fourth_percent": 0}, "nominal_atomic_percent": {"Sb": 59.0, "Te": 41.0}, "method": "One cell of this glass, which learned potentials quenched from the melt and DFT then relaxed. One cell's values scatter about the glass's. The melts were cooled under a load, which was chosen to bring six trial glasses near their measured densities. So fast a quench leaves more disorder than a real glass has, and the composition may really crystallise or unmix. VASP then calculated the cells in r²SCAN+rVV10 at one k-point, without spin. A cell counts as relaxed if no force is over 0.15 eV/Å. A learned potential proposes how the ions follow a strain or a field, and directions in which it slides are pinned. That can leave one cell's modulus a fifth too high. The moduli are Voigt's averages, an upper bound. Neighbours are counted within 0.4 Å of the sum of their covalent radii but not across four-membered rings, and their means are over the atoms. The mean bond length averages each kind of bond's median. The formation energy is from the elements' crystals and molecules, whose runs had their own cutoff and k-meshes, with no correction. The electrons' responses are plain r²SCAN's. The spectrum is of independent electrons on a finer mesh, with the empty bands raised by HSE06's shift. Tauc's line is fitted where α is 100,000 to 400,000 per cm. The index is at 1550 nm, from that spectrum alone. The index leaves out the defects' absorption, below the Tauc gap or under 0.25 eV in r²SCAN. A nearly gapless cell's index can be a fifth from the others'.", "check_against_measurements": {"summary": "Against measurements on chalcogenide films and glasses, this method's mean error, and its root-mean-square error in a change, were: density 3% low and 4% (32 cases, and 1 with no value); Young's modulus 14% low and 20% (32 cases); index 7% high and 11% (18 cases); dielectric constant κ 4% high and 24% (8 cases, and 2 with no value); Tauc gap 22% low and 29% (27 cases). Over amorphous materials of all sorts, they were 1% high and 2% for 50 bond lengths, and 1% high and 13% for 53 coordination numbers. Between like materials the Tauc gap did no better than predicting no change. There were too few cases to judge dielectric constant κ. No formation energy or thermal conductivity was compared.", "properties": {"density": {"bar": "met", "least_change_taken_as_resolved": "10%"}, "Young's modulus": {"bar": "missed, with an error in a change of 20%, against a bar of 13% and 44% for predicting no change", "least_change_taken_as_resolved": "22%"}, "refractive index": {"bar": "missed, with an error in a change of 11%, against a bar of 3.5% and 22% for predicting no change", "least_change_taken_as_resolved": "13%"}, "mean bond length": {"bar": "missed, with an error in a change of 2.7% among films, against a bar of 2% and 22% for predicting no change", "least_change_taken_as_resolved": "4%"}, "mean coordination number": {"bar": "missed, with an error in a change of 13% (15% among films), against a bar of 10% and 69% for predicting no change", "least_change_taken_as_resolved": "17%"}}, "failed": {"Tauc gap, between like materials": "an error in a change of 29%, against a bar of 9% and 24% for predicting no change"}}, "atoms_in_the_cell": {"Sb": 58, "Te": 40}, "density_g_per_cm3": 6.043, "youngs_modulus_gpa": 23.564, "mean_coordination": 2.878, "mean_bond_length_angstrom": 2.912, "formation_energy_ev_per_atom": 0.048, "bulk_modulus_gpa": 20.718, "shear_modulus_gpa": 8.991, "failures": [], "structure_from_the_learned_potential": {"cubic_cell_side_angstrom": 14.76, "positions_angstrom": {"Sb": [[8.972, 12.754, 6.194], [8.582, 11.973, 11.321], [1.351, 1.026, 5.351], [14.363, 5.276, 8.3], [5.106, 6.121, 5.788], [10.691, 13.515, 2.938], [9.49, 6.23, 8.806], [12.04, 11.617, 8.837], [9.273, 6.34, 1.822], [11.566, 0.53, 6.439], [11.265, 10.795, 11.496], [7.145, 4.308, 4.668], [6.637, 11.277, 5.271], [4.294, 14.724, 13.219], [14.279, 0.138, 7.371], [0.66, 14.477, 10.561], [11.775, 10.223, 4.181], [8.066, 8.718, 5.0], [1.679, 11.204, 12.453], [9.73, 8.328, 10.761], [4.282, 0.548, 9.014], [3.197, 11.82, 4.024], [11.446, 4.437, 10.078], [0.758, 7.154, 0.139], [7.565, 2.77, 13.835], [6.777, 12.979, 2.378], [11.596, 0.437, 12.001], [7.441, 4.529, 10.103], [6.468, 10.714, 8.126], [0.084, 0.01, 0.149], [14.687, 4.016, 1.345], [1.577, 1.749, 1.997], [8.609, 0.392, 1.767], [13.541, 7.745, 11.171], [11.514, 9.094, 0.012], [5.236, 2.341, 6.972], [3.657, 10.114, 1.662], [7.122, 9.464, 11.118], [14.557, 3.636, 12.621], [8.705, 11.65, 14.168], [3.628, 10.823, 8.333], [3.089, 9.572, 5.826], [1.685, 1.151, 12.808], [0.274, 9.219, 6.696], [12.293, 3.584, 2.953], [14.245, 9.282, 13.507], [3.907, 9.338, 12.28], [0.86, 5.515, 3.741], [2.57, 3.323, 6.593], [5.894, 2.443, 1.63], [9.653, 7.166, 13.442], [5.605, 7.968, 3.632], [0.511, 12.845, 3.421], [2.903, 8.277, 9.754], [5.648, 14.516, 5.67], [13.748, 10.761, 2.025], [0.959, 5.911, 10.807], [4.09, 4.193, 11.814]], "Te": [[4.021, 12.753, 11.167], [7.069, 13.699, 8.235], [10.784, 14.152, 9.126], [9.605, 2.655, 11.232], [5.734, 1.77, 11.453], [3.372, 7.007, 13.783], [8.958, 14.63, 13.685], [12.476, 7.373, 7.731], [3.361, 4.232, 3.875], [13.553, 1.95, 10.343], [2.878, 13.768, 6.858], [3.469, 3.126, 0.262], [12.454, 6.875, 1.614], [12.04, 12.642, 0.653], [1.487, 8.532, 2.566], [7.405, 8.885, 14.011], [9.615, 3.64, 1.015], [8.35, 0.623, 4.83], [12.593, 7.501, 4.569], [4.759, 5.596, 9.426], [11.045, 3.26, 7.042], [9.529, 9.797, 2.494], [5.954, 12.128, 14.578], [6.819, 7.721, 7.543], [2.186, 2.366, 9.574], [9.542, 5.812, 4.661], [13.968, 12.435, 5.962], [13.531, 12.908, 12.185], [2.242, 12.249, 0.295], [1.635, 6.742, 6.883], [9.983, 10.149, 7.604], [8.117, 3.159, 7.365], [12.646, 0.782, 3.502], [12.66, 1.787, 14.388], [12.225, 5.526, 12.731], [4.564, 14.749, 2.654], [6.388, 5.837, 1.942], [13.994, 3.733, 5.278], [0.476, 9.968, 9.521], [6.579, 5.37, 12.911]]}}, "structure_relaxed_by_dft": {"cubic_cell_side_angstrom": 14.953, "positions_angstrom": {"Sb": [[9.153, 13.019, 5.946], [8.095, 11.594, 11.286], [1.301, 1.08, 5.613], [14.54, 5.44, 8.398], [5.174, 6.409, 5.915], [10.762, 13.7, 2.665], [9.673, 6.194, 9.017], [12.179, 11.748, 9.122], [9.447, 6.449, 2.068], [11.54, 0.489, 6.764], [10.92, 10.768, 11.555], [7.191, 4.535, 4.756], [6.798, 11.455, 5.215], [4.26, 14.838, 13.462], [14.317, 0.101, 7.576], [0.874, 14.657, 10.744], [11.989, 10.506, 4.213], [8.228, 8.886, 5.099], [1.43, 11.288, 12.796], [9.708, 8.122, 11.164], [4.512, 0.528, 9.049], [3.192, 12.037, 4.132], [11.658, 4.433, 10.237], [1.095, 7.144, 0.216], [7.544, 2.903, 14.458], [7.013, 13.442, 2.102], [11.929, 0.463, 12.09], [7.624, 4.316, 10.136], [6.688, 10.993, 8.068], [0.03, 0.136, 0.124], [14.666, 4.045, 1.459], [1.55, 1.919, 1.952], [8.928, 0.339, 0.994], [13.821, 7.754, 11.439], [11.682, 9.156, 0.202], [5.25, 2.331, 6.883], [3.669, 10.376, 1.754], [6.924, 8.87, 11.547], [14.775, 3.731, 12.633], [8.659, 11.555, 14.098], [3.837, 11.12, 8.44], [3.2, 9.809, 5.959], [1.697, 1.272, 13.017], [0.384, 9.388, 6.854], [12.383, 3.342, 3.167], [14.504, 9.185, 13.846], [3.904, 9.666, 12.497], [0.758, 5.578, 3.824], [2.581, 3.393, 6.819], [5.647, 2.9, 1.869], [9.859, 7.109, 13.876], [5.732, 8.239, 3.747], [0.473, 13.014, 3.527], [3.12, 8.66, 9.895], [5.67, 14.778, 5.464], [13.971, 10.931, 2.047], [1.044, 5.928, 10.912], [4.253, 3.985, 11.811]], "Te": [[3.611, 13.109, 11.308], [7.311, 14.065, 7.933], [10.779, 14.203, 9.367], [9.946, 2.63, 11.572], [5.946, 1.62, 11.767], [3.591, 7.185, 13.846], [9.242, 14.395, 13.283], [12.628, 7.473, 7.927], [3.316, 4.338, 4.094], [13.9, 2.002, 10.417], [2.866, 14.05, 7.042], [3.356, 3.443, 0.293], [12.622, 6.99, 1.825], [12.35, 12.769, 0.54], [1.647, 8.588, 2.616], [7.418, 8.805, 14.351], [9.763, 3.788, 1.139], [8.245, 0.608, 4.316], [12.798, 7.778, 4.662], [5.044, 5.455, 9.515], [11.108, 3.262, 7.393], [9.742, 10.018, 2.529], [5.959, 12.29, 14.604], [6.936, 7.987, 7.684], [2.41, 2.272, 9.731], [9.657, 5.91, 4.911], [14.079, 12.635, 6.054], [13.825, 12.942, 12.14], [2.15, 12.442, 0.377], [1.644, 6.898, 6.979], [10.282, 10.526, 7.396], [8.165, 3.086, 7.329], [12.743, 0.579, 3.672], [12.769, 1.874, 14.522], [12.436, 5.593, 12.952], [4.722, 0.161, 2.342], [6.538, 6.087, 2.067], [14.115, 3.828, 5.388], [0.609, 10.042, 9.729], [6.695, 5.248, 13.003]]}}, "run_times": ["melt and quench on a learned NEP in LAMMPS, and an anneal on PET-MAD-S 1.6, 6 runs (98 to 102 atoms): 1,273 to 1,365 s each on 4 vCPUs (AMD EPYC).", "r²SCAN+rVV10 relaxation in VASP, 4 runs (98 to 102 atoms): 860 to 1,277 s each on 16 vCPUs (AMD EPYC).", "r²SCAN response to a field in VASP (102 atoms): 9,846 s on 16 vCPUs (AMD EPYC).", "r²SCAN+rVV10 elastic constants in VASP, 4 runs (98 to 102 atoms): 1,128 to 2,124 s each on 16 vCPUs (AMD EPYC).", "HSE06 levels in VASP, 2 runs (102 atoms): 144 to 164 s each on 16 vCPUs (AMD EPYC, Intel Xeon).", "r²SCAN optical spectrum in VASP, 2 runs (102 atoms): 808 to 813 s each on 16 vCPUs (AMD EPYC).", "r²SCAN response to a field in VASP, with no result: 17,366 s on 16 vCPUs (AMD EPYC)."]}